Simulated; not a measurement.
{"title": "A matched pair for the selective deposition of HfO₂: Hf(NMe₂)₄, with Hthd as the inhibitor, on W(110) and on HfO₂", "precursor": "Hf(NMe₂)₄ [tetrakis(dimethylamido)hafnium]", "inhibitor": "Hthd [2,2,6,6-tetramethyl-3,5-heptanedione (enol)]", "co-reactant": "H₂O [water]", "series": ["Selective deposition: Hf(NMe₂)₄ [tetrakis(dimethylamido)hafnium], after each inhibitor, on two surfaces. The first is bare W(110), and the second is amorphous HfO₂ with 6.7 OH per nm²"], "method": "Plane-wave PAW DFT, on periodic slabs. Learned potentials quenched any glass and proposed the poses and paths, and r²SCAN+rVV10 refined the lowest, so it gives the structures, bond lengths and charges. The other functionals' energies are single points on those structures, with hybrids only where the slab has a gap. A lower pose or path may exist, and only a few sorts of first reaction were searched. On a layer those were up to three sorts at what is left of the surface, and one attack on the inhibitor.", "known_errors": "Such calculations failed our test of whether they predict a measured selectivity. A kinetic rule, which we fixed beforehand, turned their energies into a call of growth on one surface, on the other, or with no selectivity. It was right for 22 of 50 published cases (44%), where always saying “no selectivity” is right for 25. Of the 25 selective cases it got 6 and had 3 backwards, and it called 9 of the other 25 selective. Where all the functionals agreed it was right for 19 of 38. On 24 further cases it got 11, as does that same guess. This tests the slabs, the energies and that rule together, and says nothing of any one energy's accuracy. The simpler comparisons of rates that are given here weren't tested themselves, and neither they nor the methods' agreement should be read as a forecast of whether or where a film grows. Each surface is one small, ideal patch, which is taken to stay as it is. A rate is that of the most reactive site that was found, however scarce, so a face with few such sites can seem as reactive as one with many. Steps, grain boundaries, dirt, later reactions, the precursor's decomposition in the gas and the growth of nuclei are left out, so a ratio of first steps' rates isn't a film's selectivity. This method's transition states missed our check against measurements: r²SCAN+rVV10 put 18 of 19, mostly of small molecules on silicon and metals, lower against the gas than experiments do, and was off by 0.38 eV on average (76% of their mean size, or 3.7 decades in a rate at 250 °C), and rev-vdW-DF2 by 0.30 eV (59%). A second check judged r²SCAN+rVV10's mean errors by pass marks that we fixed beforehand. Its measurements are mostly of small molecules, and its desorptions mostly of weakly bound ones, near 200 K. The 55 free-energy barriers to desorption from metals were 22% off, mostly too high, which passes, but is no better than guessing one value for all (rev-vdW-DF2 was 30% off, mostly too low, and misses). Without Au and Ag r²SCAN+rVV10's error is 32%, which would miss. The 31 on bare oxides and graphite were 18% off, which passes (rev-vdW-DF2 was 29% off, and misses). The 20 prefactors of desorption were 1.5 decades off, mostly too high, which only just passes, but is no better than guessing one value for all. The 16 free-energy barriers to a first reaction on metals were 26% off, mostly too low, which misses (rev-vdW-DF2 was 26% off, mostly too low, and misses). The 14 free-energy barriers to a layer's decomposition on metals were 51% off, mostly too high, which misses, and is no better than guessing one value for all (rev-vdW-DF2 was 50% off, and misses). The worst was four times too high, in a perfect layer that left its fragments no free site, and 3 more layers gave no value. The 10 chances that a precursor reacts at a collision were 4.2 decades off, too high in 8, which misses, and is no better than guessing one value for all (rev-vdW-DF2 was 4.0 decades off, too high in 8, and misses). About half of those references are our estimates from the dose that saturates a face, whereas the calculation is for its best site. The 12 chances that H₂ or CH₄ reacts at a collision with a metal were 1.6 decades off, too high in 12, which passes (rev-vdW-DF2 was 1.0 decades off, too high in 10, and passes). The 43 full layers' densities were 27% off, which misses. On metals the outcome was right for 42 of 43 molecules that react on heating, and 18 of 27 that leave whole, which misses. Another 5 of its slowest cases hadn't ended. No rate was checked for a precursor of Mo, Ru or Hf, on a native oxide, or for any precursor on a layer.", "definitions": "Energies are electronic ones, in eV, with no zero-point term. A binding energy, a top and a reaction energy count from the surface and the molecule apart, and are negative where they lie lower. A reaction's top is its highest saddle, or what stands in for one, and its products may lie higher still. Its barrier is that top above the whole molecule's bound state, as it's given. No barrier was searched between that state and the gas or a path's start, so the desorption barrier is taken as the binding's size. A reaction's values are those of the site where its path was followed, and its product may lie lower at another. A table of the fastest reaction's rates takes each method's own fastest at each temperature. But on a layer each reaction's way in from the gas was followed too, and gives the top where it's the harder step. A layer's loss counts from the intact layer, with any co-reactant apart. It's that of one of the better-held molecules, so a weaker one may go sooner, and the last ones later. A method that has no value for it is given r²SCAN+rVV10's in the fates. Those and the uptakes are a freshly dosed layer's, before any co-reactant. A star marks what is bound to the surface, and ·H a molecule or ligand that has taken up a hydrogen.", "rates": {"about": "Rates are by transition-state theory, from each named method's energies on r²SCAN+rVV10's structures, with a value for each temperature. The spread is the range of the methods' logarithms. rev-vdW-DF2 and optB88-vdW are close kin, so their agreement shows little. Gases are ideal, with their translation, rigid rotation, symmetry number and spin. Calculated vibrations are r²SCAN+rVV10's harmonic ones, of the whole molecule and of the surface's light atoms that it engages. A small imaginary one counts as real, and any under 50 cm⁻¹ is raised to that. Estimated vibrations come from a rule of ours, which turns a gas's rigid motions into soft vibrations and is fitted to calculated ones, so their prefactors are only typical ones. On 919 calculated states, most of them outside that fit, it misses the free energy's thermal part by 12% on average (about 13-fold in a rate at 280 °C), and by far more with bulky ligands, so it's shifted to match a like calculated state where there is one. For a bulky precursor that is bonded or reacting on an insulator's layer, that shift instead comes from fits of ours to how tightly its structure is held, made on about 4,000 calculated states. With each face left out in turn, they miss those states' thermal part by 5% on average (about threefold in a rate at 250 °C). They're less sure in the most crowded states, and at a top that is no saddle. On a conductor's layer the same fits are used, and are less sure, since they were made on insulators. They're corrected there by half of their mean miss on the clean face, for that precursor or else for others. Every site is taken to cover 0.2 nm², to match the calculated one, to ignore its neighbours and to trap each molecule that strikes it while it's empty. Desorption follows from that by detailed balance. “At once” marks a constant over kT/h, about 10¹³ s⁻¹, where this theory fails and no spread is given. A reaction's rate is how fast an unreacted site is converted for good, if that were its only reaction. A product can fall back until its by-product leaves, or until a further step uses it up, which is assumed to take a second. Only the time that a site spends unreacted is counted, unless a reaction's note says otherwise, so a rate can exceed that step's. A layer's group that leaves as a molecule counts as lost only once it's in the gas. An H atom that splits off an arriving molecule on a metal is assumed not to return. The rate includes the wait for a molecule, so it can't exceed the collisions, and methods that all reach that limit may still differ on the barrier. Tunnelling, other conformers and a weakly bound molecule's free gliding are left out, so the spread isn't the whole error. These are single steps on an ideal face, and not rates of growth.", "celsius": [150, 250, 350], "pressures_Pa": {"precursor": 10, "inhibitor": 100, "co-reactant": 100}}, "surfaces": {"W(110)": {"is": "bare W(110)", "work_function_eV": {"r²SCAN+rVV10": 4.99}}, "HfO₂": {"is": "amorphous HfO₂ with 6.7 OH per nm²", "note": "This is one patch of 1.2 nm² of one glass, whose sites differ from each other and from other patches'.", "slab's_band_edges_from_the_vacuum_eV": {"r²SCAN+rVV10": {"highest_filled": -5.69, "lowest_empty": -1.4}, "HSE06-D3(BJ)": {"highest_filled": -6.39, "lowest_empty": -1.07}}}}, "precursor_on_the_clean_surfaces": {"W(110)": {"cell": "1.13 nm², 64 atoms before the gas, 3×3 k-points and 510 eV", "whole_molecule": {"held_by": "3 bonds between its Hf and the face's W and 3 bonds between its N and the face's W", "shortest_distances_Å": {"its Hf to the face's W": 2.97, "its N to the face's W": 2.3}, "its_most_stretched_bond": "Hf–N, by 7%", "bader_charge_of_the_bound_molecule_e": -0.37, "binding_energy_eV": {"r²SCAN+rVV10": -4.02, "rev-vdW-DF2": -3.41, "optB88-vdW": -3.36, "spread": "0.66 eV (16%)"}, "vibrations": "calculated", "desorption": {"log10_rate_constant_per_second": {"r²SCAN+rVV10": [-23.7, -14.6, -8.5], "rev-vdW-DF2": [-16.6, -8.8, -3.6], "optB88-vdW": [-15.9, -8.3]}}}, "fastest_reaction_by_r²SCAN+rVV10_at_250_C": {"equation": "Hf(NMe₂)₄ → C₈H₂₃HfN₄* + H*, by C–H scission", "sort": "scission of one of its C–H bonds", "lengths_at_its_top_Å": {"C–H, parting": 1.48}, "bader_charge_of_the_gas's_atoms_at_its_end_e": -1.24, "reaction_energy_eV": {"r²SCAN+rVV10": -4.89, "rev-vdW-DF2": -4.13, "optB88-vdW": -3.96, "spread": "0.93 eV (19%)"}, "vibrations": "calculated"}, "other_reactions": [{"equation": "Hf(NMe₂)₄ → Hf(NMe₂)₃* + NMe₂*", "doubts": ["Some of these results are doubtful; see the notes after them."], "r²SCAN+rVV10": {"reaction_energy_eV": -4.24}, "notes_on_the_results": {"doubts": ["At 250 °C its product mostly falls back.", "One of its bonds parts where no saddle was located, so its saddle is that of another stage."]}}]}, "HfO₂": {"cell": "1.19 nm², 105 atoms before the gas, 1×1 k-points and 540 eV", "doubts": ["Some of these results are doubtful; see the notes after them."], "whole_molecule": {"held_by": "1 bond between its Hf and the face's O, 1 bond between its N and the face's Hf and 1 hydrogen bond between its N and the face's H", "shortest_distances_Å": {"its Hf to the face's O": 2.13, "its N to the face's Hf": 2.33, "its N to the face's H": 1.88}, "its_most_stretched_bond": "Hf–N, by 11%", "bader_charge_of_the_bound_molecule_e": 0.07, "binding_energy_eV": {"r²SCAN+rVV10": -2.19, "rev-vdW-DF2": -1.83, "optB88-vdW": -2.14, "HSE06-D3(BJ)": -2.18, "ωB97M-V": -2.24, "spread": "0.41 eV (19%)"}, "vibrations": "calculated", "desorption": {"log10_rate_constant_per_second": {"r²SCAN+rVV10": [-2.5, 2.2, 5.5], "rev-vdW-DF2": [1.7, 5.7, 8.3], "optB88-vdW": [-1.9, 2.7, 5.9], "HSE06-D3(BJ)": [-2.4, 2.3, 5.5], "ωB97M-V": [1.7, 5.0]}}}, "fastest_reaction_by_r²SCAN+rVV10_at_250_C": {"equation": "O–H* + Hf(NMe₂)₄ → O–Hf(NMe₂)₃* + HNMe₂", "doubts": ["Some of these results are doubtful; see the notes after them."], "sort": "exchange of its NMe₂ with the face's O–H", "lengths_at_its_top_Å": {"O–H, parting": 1.1, "H–N, forming": 1.5, "Hf–O, forming": 2.56}, "desorption_barrier_of_the_by_product_eV": {"r²SCAN+rVV10": 1.08, "rev-vdW-DF2": 0.94, "optB88-vdW": 1.08, "HSE06-D3(BJ)": 0.92, "ωB97M-V": 1.17, "spread": "0.25 eV (23%)"}, "vibrations": "calculated and estimated", "notes_on_the_results": {"doubts": ["Another proposed path, which might be lower, came to nothing in DFT."]}}, "other_reactions": [{"equation": "Hf(NMe₂)₄ → HfC₈H₂₄N₄(H)*, with what it took from the face in brackets", "no_result": "DFT followed it, but its top, its product or its rate was unsound, so its values are left out. As calculated it wasn't clearly faster than those that are given, though it might be."}, {"equation": "Hf(NMe₂)₄ → Hf(NMe₂)₃* + NMe₂*", "no_result": "DFT followed it, but its top, its product or its rate was unsound, so its values are left out. As calculated it wasn't clearly faster than those that are given, though it might be."}], "notes_on_the_results": {"doubts": ["The face has rearranged under the bound molecule, in that 1 of its Hf–O bonds parted. The binding includes that, and no barrier to it was searched for."]}}}, "inhibitor_on_the_clean_surfaces": {"W(110)": {"cell": "1.48 nm², 84 atoms before the gas, 3×3 k-points and 540 eV", "whole_molecule": {"held_by": "2 bonds between its O and the face's W and 5 bonds between its C and the face's W", "shortest_distances_Å": {"its O to the face's W": 2.0, "its C to the face's W": 2.2}, "its_most_stretched_bond": "C–O, by 18%", "bader_charge_of_the_bound_molecule_e": -1.43, "binding_energy_eV": {"r²SCAN+rVV10": -3.15, "rev-vdW-DF2": -2.68, "optB88-vdW": -2.64, "spread": "0.51 eV (16%)"}, "vibrations": "calculated", "desorption": {"log10_prefactor_per_second_at_250_C": 20.6, "log10_rate_constant_per_second": {"r²SCAN+rVV10": [-17.7, -10.4, -5.4], "rev-vdW-DF2": [-12.2, -5.9, -1.7], "optB88-vdW": [-11.6, -5.4, -1.3], "spread": [6.1, 5.0, 4.1]}}}, "fastest_reaction_by_r²SCAN+rVV10_at_250_C": {"equation": "Hthd → C₁₁H₁₉O₂* + H*, in which further bonds part too", "sort": "scission of one of its C–H bonds", "lengths_at_its_top_Å": {"C–H, parting": 1.53}, "bader_charge_of_the_gas's_atoms_at_its_end_e": -2.15, "reaction_energy_eV": {"r²SCAN+rVV10": -3.73, "rev-vdW-DF2": -3.18, "optB88-vdW": -3.09, "spread": "0.64 eV (17%)"}, "vibrations": "calculated", "log10_prefactor_per_second_at_250_C": 12.9, "notes_on_the_results": {"doubts": ["Bonds other than its own changed too, and the energies include that."]}}, "other_reactions": [{"equation": "Hthd → thd* + H*, by O–H scission", "doubts": ["Some of these results are doubtful; see the notes after them."], "r²SCAN+rVV10": {"reaction_energy_eV": -4.64}, "notes_on_the_results": {"doubts": ["Its reaction energy is that of a lower form of the product, to which no way was calculated."]}}]}, "HfO₂": {"cell": "2.39 nm², 210 atoms before the gas, 1×1 k-points and 540 eV", "whole_molecule": {"held_by": "1 bond between its O and the face's Hf and 1 hydrogen bond between its H and the face's O", "shortest_distances_Å": {"its O to the face's Hf": 2.22, "its H to the face's O": 1.38}, "its_most_stretched_bond": "O–H, by 5%", "bader_charge_of_the_bound_molecule_e": -0.03, "binding_energy_eV": {"r²SCAN+rVV10": -1.7, "rev-vdW-DF2": -1.34, "optB88-vdW": -1.72, "HSE06-D3(BJ)": -1.77, "ωB97M-V": -1.76, "spread": "0.43 eV (25%)"}, "vibrations": "calculated", "desorption": {"log10_prefactor_per_second_at_250_C": 18.9, "log10_rate_constant_per_second": {"r²SCAN+rVV10": [-0.6, 5.7], "rev-vdW-DF2": [3.7, 6.6, 8.6], "optB88-vdW": [-0.8, 3.0, 5.5], "HSE06-D3(BJ)": [-1.4, 2.5], "ωB97M-V": [-1.2, 2.6]}}}, "fastest_reaction_by_r²SCAN+rVV10_at_250_C": {"equation": "OH* + Hthd → thd* + H₂O", "doubts": ["Some of these results are doubtful; see the notes after them."], "sort": "condensation of its O–H with the face's O–H group", "desorption_barrier_of_the_by_product_eV": {"r²SCAN+rVV10": 0.92, "rev-vdW-DF2": 0.86, "optB88-vdW": 0.91, "HSE06-D3(BJ)": 0.88, "ωB97M-V": 0.88, "spread": "0.06 eV (7%)"}, "vibrations": "calculated and estimated", "notes_on_the_results": {"doubts": ["No barrier was found on the path to its product, so its rate is an upper limit."]}}, "other_reactions": [{"equation": "Hthd → thd* + H*, by O–H scission", "doubts": ["Some of these results are doubtful; see the notes after them."], "r²SCAN+rVV10": {"reaction_energy_eV": -1.81}, "notes_on_the_results": {"doubts": ["At 250 °C its product mostly falls back.", "Another proposed path, which might be lower, came to nothing in DFT.", "Its top has no imaginary vibration among the atoms that were moved, so it's very flat, or needs more of the face to move."]}}]}}, "inhibitor_layers": {"W(110)": {"form": "a layer of C₁₁H₁₉O₂ from Hthd, held by C–W and O–W bonds (Hthd → C₁₁H₁₉O₂* + ½ H₂)", "molecules_in_the_cell": 2, "molecules_per_nm2": 1.3, "height_Å": 5.3, "bonds_to_the_face": {"C–W": {"for_each_molecule": 4.0, "mean_Å": 2.31}, "O–W": {"for_each_molecule": 4.0, "mean_Å": 2.14}}, "share_of_the_face_hidden_from_above": 0.74, "widest_opening_from_above_Å": 3.0, "widest_opening_with_one_missing_Å": 7.1, "energy_of_adding_the_first_eV": {"r²SCAN+rVV10": -3.69, "optB88-vdW": -3.24}, "loss_by_H₂O": {"equation": "C₁₁H₁₉O₂* + H₂O → Hthd + OH*", "doubts": ["Some of these results are doubtful; see the notes after them."], "note": "In r²SCAN+rVV10 its top is crossed far faster than this, and the rate is set by the escape of what leaves.", "reaction_energy_with_the_by_product_adsorbed_eV": {"r²SCAN+rVV10": -0.15, "rev-vdW-DF2": -0.07, "optB88-vdW": -0.1, "spread": "0.08 eV (53%)"}, "reaction_energy_with_the_by_product_in_the_gas_eV": {"r²SCAN+rVV10": 2.76, "rev-vdW-DF2": 2.33, "optB88-vdW": 2.39, "spread": "0.43 eV (16%)"}, "the_same_with_the_product_settled_to_a_lower_form_which_the_rates_do_not_use_eV": {"r²SCAN+rVV10": 2.34, "rev-vdW-DF2": 2.01, "optB88-vdW": 2.12, "spread": "0.33 eV (14%)"}, "vibrations": "calculated", "notes_on_the_results": {"doubts": ["A stretch of its way has no located saddle, and a higher one may lie there."]}}}, "HfO₂": {"form": "a layer of C₁₁H₁₉O₂ from Hthd, held by O–Hf bonds, in place of some of the face's OH (Hthd + OH* → C₁₁H₁₉O₂* + H₂O)", "molecules_in_the_cell": 2, "molecules_per_nm2": 1.7, "height_Å": 4.7, "bonds_to_the_face": {"O–Hf": {"for_each_molecule": 2.0, "mean_Å": 2.19}}, "hydrogen_bonds": {"the face's O–H to its O": {"for_each_molecule": 1.0, "mean_Å": 2.18}}, "share_of_the_face_hidden_from_above": 0.89, "widest_opening_from_above_Å": 1.5, "face's_protons_left_in_the_cell": {"O–H": 6}, "energy_of_adding_the_first_eV": {"r²SCAN+rVV10": -0.89, "rev-vdW-DF2": -0.72, "optB88-vdW": -0.99, "HSE06-D3(BJ)": -0.93, "ωB97M-V": -1.01, "spread": "0.29 eV (33%)"}, "loss_by_heat": {"equation": "C₁₁H₁₉O₂* + H* → Hthd", "reaction_energy_with_the_by_product_in_the_gas_eV": {"r²SCAN+rVV10": 2.06, "rev-vdW-DF2": 1.81, "optB88-vdW": 2.26, "HSE06-D3(BJ)": 1.99, "ωB97M-V": 2.22, "spread": "0.45 eV (22%)"}, "vibrations": "calculated", "log10_rate_per_molecule_per_second": {"r²SCAN+rVV10": [-4.2, 0.2, 2.9], "rev-vdW-DF2": [-1.4, 1.8, 3.6], "optB88-vdW": [-6.6, -1.7, 1.6], "HSE06-D3(BJ)": [-3.4, 0.5, 2.6], "ωB97M-V": [-6.1, -1.3, 1.9], "spread": [3.5, 2.0]}}, "loss_by_H₂O": {"equation": "C₁₁H₁₉O₂* + H₂O → Hthd + OH*", "doubts": ["Some of these results are doubtful; see the notes after them."], "reaction_energy_with_the_by_product_in_the_gas_eV": {"r²SCAN+rVV10": 1.14, "rev-vdW-DF2": 0.99, "optB88-vdW": 1.38, "HSE06-D3(BJ)": 1.14, "ωB97M-V": 1.37, "spread": "0.39 eV (34%)"}, "vibrations": "calculated", "notes_on_the_results": {"doubts": ["On its path the molecule comes near its periodic image, so the values include that contact."]}}}}, "precursor_on_a_full_layer": {"W(110)": {"cell": "1.48 nm², with 148 atoms in the slab and its layer, 2×2 k-points and a cutoff of 540 eV", "whole_molecule": {"held_by": "no bond or hydrogen bond, going by distances", "shortest_distances_Å": {"its Hf to an inhibitor's H": 2.81}, "height_of_its_Hf_above_the_undisturbed_layer's_highest_heavy_atom_Å": 1.7, "bader_charge_of_the_bound_molecule_e": -0.01, "binding_energy_eV": {"r²SCAN+rVV10": -0.93, "rev-vdW-DF2": -0.72, "optB88-vdW": -1.08, "spread": "0.36 eV (39%)"}, "vibrations": "estimated", "desorption": {"log10_prefactor_per_second_at_250_C": 19.1, "log10_rate_constant_per_second": {"r²SCAN+rVV10": [9.4, 11.2, 12.5], "rev-vdW-DF2": [11.9, "at once", "at once"], "optB88-vdW": [7.5, 9.7, 11.2], "spread": [4.4, null, null]}}}, "fastest_reaction_by_r²SCAN+rVV10_at_250_C": {"equation": "Hf(NMe₂)₄ → C₈H₂₃HfN₄* + H*, by C–H scission, where the product has changes beyond this equation (1 more C–H bond parted)", "doubts": ["Some of these results are doubtful; see the notes after them."], "sort": "scission of one of its C–H bonds", "lengths_at_its_top_Å": {"C–H, parting": 1.83}, "reaction_energy_eV": {"r²SCAN+rVV10": -0.78, "rev-vdW-DF2": -0.43, "optB88-vdW": -0.69, "spread": "0.35 eV (45%)"}, "vibrations": "estimated", "log10_prefactor_per_second_at_250_C": 11.3, "notes_on_the_results": {"doubts": ["By r²SCAN+rVV10 at 250 °C its H could return within a second, so its rate holds only if that H is carried off.", "Other bonds changed too, or an inhibitor was pushed up, and the energies include that."]}}, "other_reactions": [{"equation": "Hf(NMe₂)₄ → Hf(NMe₂)₃* + NMe₂*", "r²SCAN+rVV10": {"reaction_energy_eV": 0.08}, "notes_on_the_results": {"doubts": ["At 250 °C its product mostly falls back."]}}]}, "HfO₂": {"note": "These take the layer as given, though r²SCAN+rVV10 doesn't show it to stay at 250 or 350 °C.", "cell": "1.19 nm², with 165 atoms in the slab and its layer, 1×1 k-points and a cutoff of 540 eV", "not_searched": ["The clean face's reaction Hf(NMe₂)₄ → Hf(NMe₂)₃* + NMe₂* wasn't searched here.", "The products of an attack at the O that anchors the inhibitor, with a ligand going to the face's Hf didn't keep their bonds as DFT relaxed them."], "whole_molecule": {"held_by": "no bond or hydrogen bond, going by distances", "shortest_distances_Å": {"its H to an inhibitor's H": 2.28}, "height_of_its_Hf_above_the_undisturbed_layer's_highest_heavy_atom_Å": 1.3, "bader_charge_of_the_bound_molecule_e": 0.01, "binding_energy_eV": {"r²SCAN+rVV10": -0.65, "rev-vdW-DF2": -0.57, "optB88-vdW": -0.92, "HSE06-D3(BJ)": -0.7, "ωB97M-V": -0.76, "spread": "0.35 eV (54%)"}, "vibrations": "estimated", "desorption": {"log10_rate_constant_per_second": {"r²SCAN+rVV10": [12.6, "at once", "at once"], "rev-vdW-DF2": ["at once", "at once", "at once"], "optB88-vdW": [9.5, 11.4, 12.6], "HSE06-D3(BJ)": [12.1, "at once", "at once"], "ωB97M-V": [11.4, 12.9, "at once"]}}}, "fastest_reaction_by_r²SCAN+rVV10_at_250_C": {"equation": "Hf(NMe₂)₄ → HfC₈H₂₄N₄(H)*, with what it took from the face in brackets", "doubts": ["Some of these results are doubtful; see the notes after them."], "sort": "a reaction in which the face's O–H bond parts", "lengths_at_its_top_Å": {"O–H, parting": 1.29, "N–H, forming": 1.25}, "reaction_energy_eV": {"r²SCAN+rVV10": -0.58, "rev-vdW-DF2": -0.36, "optB88-vdW": -0.85, "HSE06-D3(BJ)": -0.52, "ωB97M-V": -0.72, "spread": "0.49 eV (84%)"}, "vibrations": "calculated and estimated", "log10_prefactor_per_second_at_250_C": 10.0, "notes_on_the_results": {"doubts": ["Other bonds changed too, or an inhibitor was pushed up, and the energies include that."]}}, "other_reactions": [{"equation": "O–H* + Hf(NMe₂)₄ → O–Hf(NMe₂)₃* + HNMe₂", "doubts": ["Some of these results are doubtful; see the notes after them."], "r²SCAN+rVV10": {"reaction_energy_with_the_by_product_in_the_gas_eV": 0.31}, "notes_on_the_results": {"doubts": ["Its saddle wasn't followed down to the reactants and the products.", "The search drew one of the face's own O atoms 2.2 Å up, and the energies include that. No barrier to that was calculated.", "The search drew one of the face's own O atoms 2.3 Å up in the products, and the energies include that. No barrier to that was calculated.", "Other bonds changed too, or an inhibitor was pushed up, and the energies include that."]}}]}}, "precursor_on_a_layer_with_one_molecule_missing": {"W(110)": {"cell": "1.48 nm², with 116 atoms in the slab and its layer, 2×2 k-points and a cutoff of 540 eV", "not_searched": ["No further reaction was searched, since in the learned potential the precursor reacts freely with the face itself."], "whole_molecule": {"held_by": "bonding of its Hf to the face's W and bonding of its N to the face's W", "shortest_distances_Å": {"its Hf to the face's W": 2.93}, "height_of_its_Hf_above_the_undisturbed_layer's_highest_heavy_atom_Å": -1.8, "bader_charge_of_the_bound_molecule_e": -0.35, "binding_energy_eV": {"r²SCAN+rVV10": -3.34, "rev-vdW-DF2": -2.72, "optB88-vdW": -2.79, "spread": "0.62 eV (19%)"}, "vibrations": "estimated", "desorption": {"log10_prefactor_per_second_at_250_C": 24.8, "log10_rate_constant_per_second": {"r²SCAN+rVV10": [-14.3, -6.8, -1.7], "rev-vdW-DF2": [-6.9, -0.8, 3.3], "optB88-vdW": [-7.7, -1.4, 2.8], "spread": [7.4, 6.0, 5.0]}}}, "fastest_reaction_by_r²SCAN+rVV10_at_250_C": {"equation": "Hf(NMe₂)₄ → C₈H₂₃HfN₄* + H*, by C–H scission", "sort": "scission of one of its C–H bonds", "lengths_at_its_top_Å": {"C–H, parting": 1.49}, "vibrations": "estimated", "log10_prefactor_per_second_at_250_C": 13.4}}}, "comparison": {"about": "These are calculated steps on ideal slabs, and no forecast of whether or where a film grows, even where the methods agree. A rule that we built on such steps called 22 of 50 published cases of selective deposition rightly (44%), where always saying “no selectivity” gets 25. What follows comes from the same states as the rates above. The precursor's uptake is how often an empty site gains it for at least a second. Where the bound molecule stays that long, every collision is assumed to count, less any that a calculated saddle before that state turns back. Otherwise it's the collisions times the chance of its likeliest reaction that leaves its central atom there. It has a range where a product can fall back or carry that atom off, or where the whole molecule, if it ignored its neighbours, would fill most sites but leaves within a second, as the further step that uses that state up takes a second or no time. Where r²SCAN+rVV10 has a by-product leave within that second, its calculated exit is the further step, and gives no range. By our own criterion the inhibitor stays where a lone molecule takes the layer's form within 100 s at 100 Pa, and then can't return to the gas within a second. A form that loses an H to a metal, or an acidic one to a bare metallic nitride's N or a metal's adsorbed O (whose hop to the metal is assumed), stays instead unless it's over 0.2 eV uphill in free energy, with that H adsorbed or gone as H₂ at 0.1 Pa, and always where we lack the H's energy. The layer is then taken to be complete, unless heat removes one of its molecules, or takes one over the top of a scission on a metal (other than a β hydrogen's), within a second, which may only thin it, and the precursor then has no rate. Nor has it where a form that wouldn't last crosses such a top, or loses one of two fragments other than H, sooner than it returns to the gas. Otherwise, where no form stays the surface is taken to be clean, though a few molecules may still break there, and where only another form does, whose layer wasn't calculated, the precursor has no rate. A layer is full by our own cut-off on what a further molecule gains, and a missing molecule's site is as it was before the inhibitor came. Further bonds, cross-links and reactions of a molecule's leftover ligands are left out, and only a few sorts of loss were searched. A form that has given off a by-product is assumed not to return, though on a hydroxylated oxide it might, by taking a neighbouring OH's proton.", "the_inhibitor's_fate": {"W(110)": {"note": "These leave out its decomposition, which has no calculated rate.", "r²SCAN+rVV10": ["stays unless it decomposes", "stays unless it decomposes", "stays unless it decomposes"], "rev-vdW-DF2": ["stays unless it decomposes", "stays unless it decomposes", "stays unless it decomposes"], "optB88-vdW": ["stays unless it decomposes", "stays unless it decomposes", "stays unless it decomposes"]}, "HfO₂": {"r²SCAN+rVV10": ["stays", "thins or decomposes", "thins or decomposes"], "rev-vdW-DF2": ["stays", "thins or decomposes", "thins or decomposes"], "optB88-vdW": ["stays", "stays", "thins or decomposes"], "HSE06-D3(BJ)": ["stays", "thins or decomposes", "thins or decomposes"], "ωB97M-V": ["stays", "stays", "thins or decomposes"]}}, "log10_of_the_precursor's_uptake_on_W(110)_over_that_on_HfO₂": {"without the inhibitor": {"r²SCAN+rVV10": [0.0, 0.0, 0.0], "rev-vdW-DF2": [0.0, 0.0, 0.2], "optB88-vdW": [0.0, 0.0, 0.0], "spread": [0.0, 0.0, 0.2]}}, "at_250_C": {"the inhibitor": "By r²SCAN+rVV10, on W(110) the inhibitor stays unless it decomposes, and on HfO₂ it thins or decomposes. On W(110) the layer's form comes from scission of its O–H bond, but a lone molecule mostly reacts by scission of one of its C–H bonds, from which no way to that form was calculated. On W(110) no rate is given for the layer's loss by heat. On HfO₂ heat removes a better-held molecule of the layer in about 10^0 s (C₁₁H₁₉O₂* + H* → Hthd, +2.1 eV). What that leaves can differ from the calculated gap. By optB88-vdW and ωB97M-V, on HfO₂ it stays.", "without the inhibitor": "By r²SCAN+rVV10, on W(110) the precursor binds by 4.0 eV and stays, and is assumed to be taken up at every collision, which is an upper limit, as any barrier on its way in is left out. On HfO₂ the precursor is taken up by reacting (O–H* + Hf(NMe₂)₄ → O–Hf(NMe₂)₃* + HNMe₂), at about 10^4 s⁻¹. Its calculated uptake is within tenfold on the two by all 3 methods. It's over 1 s⁻¹ on both by all 3 methods."}}, "run_times": {"about": "Measured hours of all the calculations that this pair draws on, most of which other records share. A card is a GPU.", "programs": ["dft", "dft", "PET-MAD-S 1.6.0", "dft-python", "simple-dftd3 1.7"], "r²SCAN+rVV10": {"core_hours": 2373.42}, "rev-vdW-DF2": {"core_hours": 198.24}, "optB88-vdW": {"core_hours": 198.24}, "HSE06-D3(BJ)": {"core_hours": 174.07, "card_hours": 0.17}, "ωB97M-V": {"core_hours": 373.68, "card_hours": 0.48}, "searches, and other runs": {"core_hours": 779.1, "card_hours": 0.36}}}